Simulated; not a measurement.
{"formula": "SrHf2F10", "space_group": "C2/c", "property": "electric field gradients and quadrupole couplings", "method": {"name": "r²SCAN", "program": "dft", "known_error": "In our tests on 74 crystals, 83 quadrupole couplings of various elements lay typically 10% from the measured ones, and within 25% four times in five, though small ones can be far off."}, "notes": ["The gradients are for atoms at rest. Vzz is the tensor's principal value of largest size. A coupling is the size of eQVzz/h, for the isotope's tabulated quadrupole moment Q (Stone, IAEA, INDC(NDS)-0833, 2021). A site's number counts its element's sites in the structure's order.", "Spin–orbit coupling is left out, which can move the gradients at and beside Hf. In our tests it moved some heavy elements' by next to nothing, and Bi's in Bi₂Se₃ by over half.", "The remaining notes are on the crystal's structure and ground state.", "The gap of a halide in r²SCAN is typically 25 to 35% too narrow, by our tests."], "structure": {"cell": {"a": 5.783, "b": 15.683, "c": 8.727, "beta": 106.35}, "sites": [["Sr", "4e", 0, 0.0703, 0.25], ["Hf", "8f", 0.1865, 0.3477, 0.0864], ["F", "4e", 0, 0.3111, 0.25], ["F", "4e", 0, 0.8024, 0.25], ["F", "8f", 0.1315, 0.3634, 0.5692], ["F", "8f", 0.1352, 0.2116, 0.0696], ["F", "8f", 0.1893, 0.06, 1.0263], ["F", "8f", 0.2424, 0.4434, 0.2397]], "relaxed_in": "r²SCAN", "starting_structure": "a guess, made by putting other elements into a known structure and scaling its cell"}, "values": {"sites": {"Sr": {"Vzz_1e21_V_per_m2": -3.59, "asymmetry": 0.2, "isotope": "87Sr", "quadrupole_coupling_size_MHz": 26.5, "highest_NQR_line_MHz": 4.4}, "Hf": {"Vzz_1e21_V_per_m2": 10.7, "asymmetry": 0.34, "Vzz_axis": "at 47° to its shortest bond (to F)", "isotope": "177Hf", "quadrupole_coupling_size_MHz": 873, "highest_NQR_line_MHz": 185}, "F1": {"Vzz_1e21_V_per_m2": 8.53, "asymmetry": 0.23}, "F2": {"Vzz_1e21_V_per_m2": 7.22, "asymmetry": 0.02}, "F3": {"Vzz_1e21_V_per_m2": 4.69, "asymmetry": 0.36}, "F4": {"Vzz_1e21_V_per_m2": 4.82, "asymmetry": 0.59}, "F5": {"Vzz_1e21_V_per_m2": 4.67, "asymmetry": 0.41}, "F6": {"Vzz_1e21_V_per_m2": 5.33, "asymmetry": 0.55}}}, "ground_state": {"method": "r²SCAN", "program": "dft", "energy_above_hull_meV_per_atom": 24, "magnetic_order": "none"}, "run_times": {"this_property": ["r²SCAN single point with electric field gradients (26 atoms, 120 k-points): 15 s on 16 vCPUs (AMD EPYC)."]}}